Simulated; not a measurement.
{"formula": "CsNpBr4", "space_group": "Cmcm", "property": "orbital make-up of the electronic states", "method": {"name": "r²SCAN+U (U = 1 eV on Np), with Löwdin's projections of the states", "program": "dft", "known_error": "We haven't tested it with a U on an f shell, and without a U another choice of orbitals often changes a share by 10 to 60% of itself, and typically moves a centre by 0.1 eV, or by 0.3 for an early metal's d and 0.7 for a metal's p."}, "notes": ["The DFT code projects the states on free atoms' orbitals, made orthogonal by Löwdin's method, and our own script averages over energy, so counts and shares are approximate.", "A shell's centre is the mean energy of the middle 80% of its filled states, over all its element's atoms, and its marks are the means around their 10% and 90% points. Its count includes its share of the bonds, so a formally empty shell has one too.", "Energies are from the valence-band top, and states are counted down to −12 eV, or −17 for Cs 5p, Np 6d and Br 4p. A shell may have gaps between its marks, so its centre is a mean and needn't be a level. Weight in a distant band can pull a mark far out, and the centre too.", "The U lowers the filled states of the shell that it acts on and raises the empty ones, so these figures depend on its size.", "In reality the 5f states of Np are much changed by spin–orbit coupling and by correlation, which are left out, so their figures are only a rough guide.", "The shares of the highest filled and the lowest empty state are means over any states that are degenerate with them. Those within 0.3 eV can differ, since a flatter band nearby can outweigh that state.", "The rest of the states lies in shells that aren't named, such as most elements' outer s, or in no orbital, as between the atoms. Most metals' empty p shells aren't projected on, so their neighbours' counts and shares take in part of that weight.", "The empty d shell of Cs isn't projected on, so the other atoms' shares take in part of that weight.", "The d shell of Np is wide enough to take in part of the neighbours' states, so its weight in the filled states can be too high.", "These states are calculated without spin–orbit coupling, which would split Br 4p and Cs 5p.", "The remaining notes are on the crystal's structure and ground state.", "The ground state's moments on neptunium are the spins alone, without the orbital moments that spin–orbit coupling brings. The real moments on neptunium, and their order, may be quite different, or they may vanish.", "r²SCAN+U can choose the wrong magnetic order, or give one to a crystal that really has none."], "caution": "The crystal's structure or ground state is in some doubt; see the notes after the results.", "structure": {"cell": {"a": 5.9, "b": 21.546, "c": 8.342}, "sites": [["Cs", "4c", 0, 0.3345, 0.25], ["Np", "4c", 0, 0.0964, 0.25], ["Br", "4a", 0, 0, 0], ["Br", "4c", 0, 0.5906, 0.25], ["Br", "8f", 0, 0.1864, 0.0046]], "relaxed_in": "r²SCAN+U (U = 1 eV on Np)", "starting_structure": "a calculated one from the Alexandria database"}, "values": {"filled_shells": {"Cs 5p": {"electrons_per_atom": 6.0, "centre_eV": -7.69, "lower_mark_eV": -7.7, "upper_mark_eV": -7.6}, "Np 6d": {"electrons_per_atom": 1.7, "centre_eV": null, "lower_mark_eV": null, "upper_mark_eV": -2.1}, "Np 5f": {"electrons_per_atom": 4.2, "centre_eV": -0.42, "lower_mark_eV": -1.9, "upper_mark_eV": -0.1}, "Br 4p": {"electrons_per_atom": 5.4, "centre_eV": -2.28, "lower_mark_eV": -3.4, "upper_mark_eV": -1.5}}, "shares_within_0.3_eV_of_the_valence_band_top_percent": {"Np 5f": 85, "Br 4p": 14, "Np 6d": 1, "the rest": 1}, "shares_within_0.3_eV_of_the_conduction_band_bottom_percent": {"Np 5f": 94, "Np 6d": 3, "Br 4p": 2, "the rest": 2}, "shares_of_the_highest_filled_state_percent": {"Np 5f": 81, "Br 4p": 18, "Np 6d": 1, "the rest": 1}, "shares_of_the_lowest_empty_state_percent": {"Np 5f": 96, "Br 4p": 1, "the rest": 2}}, "ground_state": {"method": "r²SCAN+U", "program": "dft", "energy_above_hull_meV_per_atom": 52, "magnetic_order": "antiferromagnetic"}, "notes_on_the_results": {"notes": ["Part of Np 6d lies far down, among the s bands, which pull its lower mark down to −14.5 eV, and can pull its centre too, which comes out at −4.37 eV, so neither is given as a value.", "The highest energy at which Cs 5p holds most of the states is −7.59 eV, and the next band begins 3.25 eV above that.", "The remaining notes are on the crystal's structure and ground state.", "The electrons with a U may settle in several states, and this is the lowest that a search found in this cell."]}, "run_times": {"this_property": ["r²SCAN+U single point with density of states (12 atoms, 75 k-points, 700-point k-mesh for the density of states, spin-polarised): 3.3 min on 16 vCPUs (Intel Xeon)."]}}